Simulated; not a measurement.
{"formula": "Fe3Ru", "space_group": "Pmmn", "property": "magnetic moments under pressure", "method": {"name": "r²SCAN, from cells of slightly less and more volume with the shape and atoms relaxed, at 0 K", "program": "dft", "known_error": "In our tests of r²SCAN on three strongly magnetic metals, the net moment's fall with pressure was within 12% of the measured one in two of them, but three times too small in YFe₂, and in 29 crystals whose d ln m/d ln V was 1 or more, another meta-GGA found no magnetic order in half, and typically differed by a factor of two in the rest."}, "notes": ["The remaining notes are on the crystal's structure and ground state.", "r²SCAN puts the magnetic metals Cr, Fe and Co too low in energy beside many of their compounds, so one that has been made can seem unstable, most of all where that element is among its competing phases.", "r²SCAN can give a metal moments that are too large, or that the real one lacks, and can choose the wrong order."], "caution": "Some of these results are doubtful; see the notes after them.", "structure": {"origin_choice": 2, "cell": {"a": 4.276, "b": 5.005, "c": 4.665}, "sites": [["Fe", "2a", 0.25, 0.25, 0.163], ["Fe", "4e", 0.25, 0.0082, 0.6418], ["Ru", "2b", 0.25, 0.75, 0.1227]], "relaxed_in": "r²SCAN", "starting_structure": "a calculated one from the Alexandria database"}, "values": {"log_moment_slope_with_log_volume": 0.8, "hydrostatic_bulk_modulus_GPa": 179}, "ground_state": {"method": "r²SCAN", "program": "dft", "energy_above_hull_meV_per_atom": 150, "magnetic_order": "antiferromagnetic"}, "notes_on_the_results": {"notes": ["With 2% less and more volume (steps of 0.02 in ln V), and the shape and atoms relaxed, in the same magnetic order, the pressure changes by +3.75 and −3.41 GPa, which is a bulk modulus of 179 GPa. Each 1% of volume changes a by 0.30%, b by 0.27% and c by 0.43%.", "The integral of the spin density's size, which is 2.37 μB per atom, changes by −1.62% when squeezed and by +1.56% when stretched, so d ln m/d ln V is 0.80.", "A small strain leads to a lower energy, so the structure may be unstable, and these results are for it with its symmetry kept."]}, "run_times": {"this_property": ["r²SCAN relaxation in a fixed cell, 6 runs (16 atoms, 448 k-points, spin-polarised): from 37 s (2 steps) to 50 s (4 steps) on 16 vCPUs, summing to 4.1 min."]}}